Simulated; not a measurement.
{"formula": "Pd7InAs2", "space_group": "I4/mmm", "property": "plasma frequency and Fermi velocity", "method": {"name": "r²SCAN", "program": "The DFT code and BoltzTraP2 26.3.1", "known_error": "In our tests on 28 metals, its plasma frequencies missed the measured ones by 13% in the median and were mostly too high, most of all in the magnets Fe and FeSn, at 1.7 and 2.6 times the measured."}, "notes": ["BoltzTraP2 interpolated the bands from 918 irreducible k-points. The sums over the Fermi surface are at 300 K, without spin–orbit coupling. The plasma frequency is Drude's, unscreened. All electrons are taken to have one mean free path λ, which isn't calculated. Correlations that make electrons heavier are left out."], "values": {"plasma_frequency_eV": 4.24, "rms_fermi_velocity_1e5_m_per_s": 5.36, "resistivity_times_mean_free_path_1e-16_ohm_m2": 17.6, "lowest_plasma_frequency_eV": 4.18, "highest_plasma_frequency_eV": 4.36, "resistivity_times_mean_free_path_along_best_axis_1e-16_ohm_m2": 17.5, "resistivity_times_mean_free_path_along_worst_axis_1e-16_ohm_m2": 17.7}, "structure": {"cell": {"a": 4.028, "c": 20.218}, "sites": [["Pd", "2a", 0, 0, 0], ["Pd", "4d", 0, 0.5, 0.25], ["Pd", "8g", 0, 0.5, 0.1002], ["In", "2b", 0, 0, 0.5], ["As", "4e", 0, 0, 0.1716]], "relaxed_in": "r²SCAN", "starting_structure": "a calculated one from the Alexandria database"}, "ground_state": {"method": "r²SCAN", "program": "dft", "energy_above_hull_meV_per_atom": 25, "magnetic_order": "none"}, "notes_on_the_results": {"notes": ["The plasma frequency is 4.18 eV in the ab plane and 4.36 along c, with a root mean square of 4.24. On their own k-mesh, these sums have 0.39 states per eV and atom at the Fermi level.", "The resistivity times λ is 17.5 × 10⁻¹⁶ Ω m² in the ab plane and 17.7 along c, with a harmonic mean of 17.6."]}, "run_times": {"this_property": ["r²SCAN single point with band energies (10 atoms, 256 k-points, bands at 60 k-points): 23 s on 4 vCPUs (AMD EPYC).", "r²SCAN single point with band energies, 6 runs (10 atoms, 256 k-points): from 11 s (bands at 157 k-points) to 31 s (bands at 918 k-points) on 16 vCPUs (AMD EPYC), summing to 1.9 min.", "BoltzTraP2, band interpolation and Boltzmann transport, 4 runs (10 atoms, 8 bands): from 8 s (60 irreducible k-points) to 16 s (918 irreducible k-points) on 4 vCPUs (AMD EPYC), summing to 43 s.", "Together these used 35 vCPU-minutes."]}}